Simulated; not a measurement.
{"formula": "YbMg", "space_group": "Pm-3m", "property": "relaxed structure and formation energy", "method": {"name": "r²SCAN", "program": "dft", "known_error": "On alloys and other crystals with few anions or none in our tests, it missed measured formation enthalpies by 0.05 eV per atom and volumes by 1.5% on average. Its competing phases and elements may have used any of our builds. Put on one zero, their energies agreed within 0.13 meV per atom in nine of ten, but about one magnetic run in fifty ended in another state."}, "notes": ["A learned potential took the relaxation's first steps, and DFT finished it. No distortion of lower symmetry was looked for, except any that an order of spins or orbitals brings, so the crystal may be unstable against one.", "The values with spin–orbit coupling rest on a further run, with no atom moved. All the others leave it out.", "The hull is built from a list of measured and predicted phases of these elements, in the same method. Most of those were relaxed by a learned potential and then loosely by DFT, which in a few left the potential's cell as it was.", "The states at the Fermi level are averaged over about 0.1 eV.", "The formation energy is relative to fcc Yb and hcp Mg.", "The relaxed crystal is itself among the listed phases, one from the Materials Project.", "r²SCAN binds trivalent Yb too weakly, by about 0.6 eV for each Yb atom beyond its usual error, and divalent YbCl₂ by 0.4, in our tests against measurement. It also puts Yb's filled 4f levels too high, which narrows the gap of a compound of divalent Yb or closes it."], "caution": "Some of these results are doubtful; see the notes after them.", "values": {"formation_energy_eV_per_atom": -0.099, "energy_above_hull_meV_per_atom": 2, "cohesive_energy_eV_per_atom": 1.97, "band_gap_eV": 0.0, "states_at_fermi_level_per_eV_per_atom": 1.16, "unenhanced_sommerfeld_coefficient_mJ_per_K2_per_mol_of_atoms": 2.75, "density_g_per_cm3": 5.71, "volume_Å3_per_atom": 28.69, "magnetic_order": "none", "formation_energy_with_spin_orbit_eV_per_atom": -0.104, "band_gap_with_spin_orbit_eV": 0.0, "states_at_fermi_level_with_spin_orbit_per_eV_per_atom": 2.03, "dimensions_of_bonding": 3, "is_polar": false, "nearest_neighbours_Å": {"Yb–Mg": 3.34}, "neighbours": {"Yb": "8 Mg at 3.34 Å and 6 Yb at 3.86 Å", "Mg": "8 Yb at 3.34 Å [cube]"}, "shortest_distances_of_other_pairs_Å": {"Mg–Mg": 3.86}, "lowest_mixture_of_other_formulas": [{"formula": "YbMg2", "space_group": "P6_3/mmc", "share_of_atoms": 0.75, "formation_energy_eV_per_atom": -0.126, "structure_is_from": "the Materials Project"}, {"formula": "Yb", "space_group": "Im-3m", "share_of_atoms": 0.25, "formation_energy_eV_per_atom": -0.024, "lies_below_the_elements_reference": true, "structure_is_from": "the Materials Project"}], "energy_above_that_mixture_meV_per_atom": 2}, "structure": {"cell": {"a": 3.857}, "sites": [["Yb", "1a", 0, 0, 0], ["Mg", "1b", 0.5, 0.5, 0.5]], "relaxed_in": "r²SCAN", "before_relaxation": {"source": "a calculated one from the Alexandria database", "space_group": "Pm-3m", "cell": {"a": 3.866}, "sites": [["Yb", "1a", 0, 0, 0], ["Mg", "1b", 0.5, 0.5, 0.5]]}}, "notes_on_the_results": {"notes": ["No other structure of this formula was found to lie lower.", "No lower state came from starting with parallel or opposed spins. The first, coarse run had moments, which died in the relaxation.", "Spin–orbit coupling's change in the states at the Fermi level is so large that it may come from a sharp peak in the density of states, and is then unreliable."]}, "run_times": {"relaxation_and_ground_state": ["The learned potential PET-MAD, first guess at the structure, which DFT may not use (2 atoms): 9 s on 4 vCPUs (Intel Xeon).", "r²SCAN single point, 8 runs: from 3 s (2 atoms, 1,024 k-points, light settings) to 11 s (4 atoms, 512 k-points, spin-polarised, light settings) on 4 vCPUs (Intel Xeon), summing to 52 s.", "r²SCAN relaxation, 3 runs (2 atoms): from 9 s to 13 s (both of those: 1,372 k-points, spin-polarised, 5 steps) on 4 vCPUs (Intel Xeon), summing to 32 s.", "r²SCAN single point (2 atoms, 11×11×11 k-mesh, spin-polarised, light settings): 7 s on 4 vCPUs (Intel Xeon).", "r²SCAN single point with band energies (2 atoms, 686 k-points, bands at 140 k-points): 7 s on 4 vCPUs (Intel Xeon).", "r²SCAN single point with density of states (2 atoms, 2,916 k-points): 7 s on 4 vCPUs (Intel Xeon).", "r²SCAN+SOC single point with density of states (2 atoms, 2,916 k-points): 21 s on 4 vCPUs (Intel Xeon).", "Together these used 9.0 vCPU-minutes."]}}